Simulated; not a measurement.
{"formula": "SmCuTeS", "space_group": "Pbca", "property": "band gap", "method": {"name": "HSE06, without phonons or spin–orbit coupling", "program": "our DFT code", "known_error": "We have no test on a narrow gap among heavy atoms with 4f electrons in the core, and in our tests on 56 compounds of Tl, Pb or Bi, HSE06 without spin–orbit coupling missed the measured gap by 0.5 eV on average, and was usually too wide."}, "notes": ["Spin–orbit coupling, which is left out, may narrow this gap.", "In our tests on 257 tellurides, it took 0.2 eV off the gap in the median, and up to 0.6.", "Real 4f levels can lie within the gap, and absorb light below it.", "The remaining notes are on the crystal's structure and ground state.", "Sm is calculated as trivalent, with its 4f electrons held in the core, so their moment and levels are left out. Its PAW file is pslibrary's, regenerated with an added f projector that was set by agreement with VASP.", "Sm's empty 4f level may really lie below the conduction band, and narrow the gap.", "The ground state's band edges weren't searched for again with spin–orbit coupling, so its gap with that may be too wide. The ground state's two gaps alone don't show whether spin–orbit coupling has inverted the bands.", "The ground state's values with spin–orbit coupling are our DFT code's without it, plus the changes that VASP finds in r²SCAN, since our DFT code can't add it with our PAW files that hold 4f electrons in the core."], "caution": "The crystal's structure or ground state is in some doubt; see the notes after the results.", "values": {"band_gap_eV": 0.7, "gap_type": "direct", "valence_top_at": "Γ", "conduction_bottom_at": "Γ", "least_direct_gap_eV": 0.7, "band_gap_with_spin_orbit_eV": null}, "structure": {"cell": {"a": 7.576, "b": 12.706, "c": 7.554}, "sites": [["Sm", "8c", 0.2408, 0.0678, 0.0226], ["Cu", "8c", 0.0698, 0.2076, 0.6634], ["Te", "8c", 0.2253, 0.6956, 0.3865], ["S", "8c", 0.0023, 0.0382, 0.7401]], "relaxed_in": "r²SCAN", "starting_structure": "a measured one from the Crystallography Open Database"}, "ground_state": {"method": "r²SCAN", "program": "our DFT code", "energy_above_hull_meV_per_atom": 0, "band_gap_eV": 0.25, "band_gap_with_spin_orbit_eV": 0.12, "magnetic_order_without_4f_moments": "none"}, "notes_on_the_results": {"notes": ["The gap with spin–orbit coupling isn't calculated, since our PAW files with 4f electrons in the core are only scalar-relativistic. The change that VASP finds in the ground state's gap can't stand in for it, since that gap is closed or may be inverted.", "The remaining notes are on the crystal's structure and ground state.", "Learned potentials relaxed some other structures of this formula and put them higher, and DFT didn't calculate them, so one may still be lower."]}, "run_times": {"this_property": ["Our DFT code, HSE06 single point with band energies, 2 runs (32 atoms, 18 k-points): 6.8 min (bands at 4 k-points) and 12 min (bands at 2 k-points) on 32 vCPUs (AMD EPYC).", "Our DFT code, HSE06 single point (32 atoms, 18 k-points): 4.3 min on 32 vCPUs (AMD EPYC).", "Together these used 12 vCPU-hours."]}}